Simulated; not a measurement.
{"formula": "Li(H2SeO3)(HSeO3)", "space_group": "Pc", "property": "piezoelectric response", "method": {"name": "r²SCAN, from the Berry phases and stresses of strained cells, the Born charges and the vibrations at Γ, at 0 K", "program": "dft", "known_error": "In our tests of r²SCAN on three crystals like wurtzite, d₃₃ was 2 to 20% from the measured one, and a soft crystal's coefficients, or those whose electrons' and atoms' parts largely cancel, can be much further off."}, "notes": ["The H nuclei's zero-point motion is left out, and can change the response greatly where a hydrogen bond is short or a group of atoms turns easily.", "The coefficients are the independent ones of one domain, in Voigt's notation, with x along a and y in the plane of a and b. e is for a held strain, and d for a free crystal. Both change sign in the inverted crystal.", "The remaining notes are on the crystal's structure and ground state.", "The gap in r²SCAN is typically 20 to 30% too narrow, by our tests."], "caution": "Some of these results are doubtful; see the notes after them.", "structure": {"cell": {"a": 5.46, "b": 7.935, "c": 7.137, "beta": 122.91}, "sites": [["Li", "2a", 0, 0.2395, 0], ["H", "2a", 0.0072, 0.392, 0.6063], ["H", "2a", 0.4996, 0.2269, 0.5605], ["H", "2a", 0.9039, 0.1485, 0.3317], ["Se", "2a", 0.33, 0.1008, 0.7752], ["Se", "2a", 0.6149, 0.3935, 0.2282], ["O", "2a", 0.0764, 0.0247, 0.5226], ["O", "2a", 0.171, 0.2724, 0.8038], ["O", "2a", 0.4164, 0.2904, 0.3009], ["O", "2a", 0.5792, 0.2045, 0.7204], ["O", "2a", 0.8094, 0.2291, 0.1973], ["O", "2a", 0.9015, 0.4801, 0.4811]], "relaxed_in": "r²SCAN", "starting_structure": "a measured one, of the deuterated compound, from the Crystallography Open Database"}, "values": {"largest_longitudinal_e_C_per_m2": 0.39, "largest_longitudinal_d_pC_per_N": 8.2, "largest_shear_d_pC_per_N": 8.7, "size_of_hydrostatic_d_pC_per_N": 6.6, "largest_longitudinal_g_mV_m_per_N": 134, "largest_thickness_coupling_k2_percent": 4.8, "largest_shear_thickness_coupling_k2_percent": 2.2, "largest_clamped_film_e31f_C_per_m2": 0.28, "largest_harvesting_figure_GPa": 1.2, "e_C_per_m2": {"e11": -0.26, "e12": -0.06, "e13": -0.29, "e15": 0.11, "e24": -0.06, "e26": 0.03, "e31": 0.01, "e32": -0.07, "e33": 0.06, "e35": -0.14}, "d_pC_per_N": {"d11": -3.7, "d12": 1.4, "d13": -4.3, "d15": 6.1, "d24": -1.8, "d26": 1.7, "d31": 0.4, "d32": -1.7, "d33": 1.5, "d35": -7.2}, "elastic_constants_GPa": {"C11": 64.1, "C12": 12.1, "C13": 12.0, "C22": 44.7, "C23": 23.5, "C33": 65.9, "C44": 31.0, "C55": 18.2, "C66": 18.3, "C15": 2.6, "C25": 3.9, "C35": 0.0, "C46": 0.0}}, "ground_state": {"method": "r²SCAN", "program": "dft", "energy_above_hull_meV_per_atom": 0, "magnetic_order": "none"}, "notes_on_the_results": {"notes": ["The longitudinal e is largest in size along (x, y, z) = (−0.76, 0.00, 0.65), at +0.39 C/m². Of that, +0.07 comes from the electrons with the atoms held, and +0.32 from the atoms' shifts, to which the vibration at 860 cm⁻¹ (83% O and 15% Se, by kinetic energy) gives +0.18.", "A plate's most nearly longitudinal thickness vibration has a coupling k² of up to 4.8%, with the plate's normal along (x, y, z) = (−0.76, 0.00, 0.65). Along it, the static permittivity with the cell held is 6.6, and the stiffness against stretching is 54 GPa. A shear thickness vibration's k² is up to 2.2%, with the normal along (x, y, z) = (−0.70, 0.51, 0.50). Its motion is along (x, y, z) = (0.11, 0.81, −0.57), with an e of 0.15 C/m² in size and a stiffness at zero field of 17.9 GPa. The static permittivity along that normal is 6.5.", "In a film that its substrate holds in the plane, the transverse coefficient e₃₁,f, which is the charge on its faces for a stretch in the plane, is up to 0.28 C/m² in size, with the film's normal along (x, y, z) = (0.98, 0.00, 0.18). With that normal, e₃₁,f is −0.28 C/m² for a stretch along (x, y, z) = (−0.18, 0.00, 0.98), against −0.04 for one across that. Of the −0.28, −0.02 comes from the electrons with the atoms held, and −0.26 from the atoms' shifts, to which the vibration at 804 cm⁻¹ (85% O and 12% Se, by kinetic energy) gives −0.23. The harvesting figure e₃₁,f²/ε is up to 1.2 GPa, with the normal along (x, y, z) = (0.85, 0.52, 0.00), where e₃₁,f is 0.27 C/m² in size and the film's relative permittivity is 7.0.", "In size, the largest longitudinal d is 8.2 pC/N, along (x, y, z) = (−0.73, 0.00, 0.69). The largest voltage coefficient g of a plate with electrodes on its faces, which is d over the free crystal's permittivity, both along its normal, is 134 mV m/N, along (x, y, z) = (−0.74, 0.00, 0.67). The largest shear coefficient of any cut is 8.7 pC/N in size, with the field along (x, y, z) = (−0.71, 0.53, 0.48), and the shear in a plane that contains the field. The hydrostatic coefficient, which is the polarisation that an equal pressure on all sides gives, is 6.6 pC/N in size.", "Without the outer atoms of its molecular groups or complex anions, the crystal is within 0.2 Å of having an inversion centre. So the effect rests on the orientation that those have here."]}, "run_times": {"this_property": ["r²SCAN DFPT Γ-point phonons, permittivity and Born charges with their ground state (24 atoms, 40 k-points, further k-points of its own for the field's response): 51 s on 16 vCPUs (AMD EPYC).", "r²SCAN single point with Berry-phase polarisation, 5 runs (24 atoms, 80 k-points): 27 to 30 s each on 4 vCPUs (AMD EPYC), summing to 2.4 min.", "r²SCAN single point with Berry-phase polarisation, 4 runs (24 atoms, 80 k-points): 13 s each on 16 vCPUs (AMD EPYC), summing to 52 s.", "Together these used 37 vCPU-minutes."]}}